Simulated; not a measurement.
{"material": "amorphous Si₅₀B₂₂Mg₁₈Al₁₀ oxide", "nominal_atomic_percent": {"Al": 3.76, "B": 8.27, "Mg": 6.77, "O": 62.41, "Si": 18.8}, "how_its_cells_were_made": "The learned potential PET-MAD-S 1.6 cooled 6 melts of about 100 atoms (starting temperature 3800 to 4500 K) at 110 to 120 K/ps, with its pressure corrected to DFT's, to 45% of their starting temperature, and then to 300 K in a few ps. VASP, in r²SCAN+rVV10 without spin, then relaxed each glass's atoms and volume at 0 K. Springs kept the hot anions from pairing. So fast a quench leaves more disorder than a real glass has, and the composition may really crystallise or unmix.", "cell": "Number 3 of 6. One cell's values scatter about the glass's.", "atoms_in_the_cell": {"Al": 3, "B": 9, "Mg": 7, "O": 63, "Si": 19}, "structure": {"method": "A learned potential's quench, last relaxed in r²SCAN+rVV10 by our DFT code.", "cubic_cell_side_angstrom": 10.888, "positions_angstrom": {"Al": [[0.84, 0.99, 7.94], [3.41, 0.59, 9.51], [3.21, 3.19, 9.26]], "B": [[4.77, 2.44, 5.01], [2.17, 4.85, 0.25], [9.61, 2.71, 7.44], [6.92, 5.76, 8.65], [5.59, 1.82, 10.69], [4.8, 9.43, 2.38], [2.19, 9.75, 6.24], [10.11, 8.65, 4.83], [4.5, 5.67, 8.62]], "Mg": [[7.68, 6.67, 6.18], [6.74, 3.67, 6.55], [9.03, 10.49, 9.43], [6.61, 4.97, 0.2], [0.4, 6.15, 5.82], [0.37, 8.57, 7.62], [6.71, 7.0, 2.5]], "O": [[0.35, 1.38, 0.94], [4.5, 2.04, 9.85], [2.91, 6.1, 5.87], [2.4, 0.11, 10.79], [6.49, 2.81, 0.13], [6.1, 10.26, 4.92], [5.78, 0.58, 0.29], [9.29, 3.42, 3.92], [5.51, 8.57, 3.16], [8.4, 1.08, 10.35], [3.76, 4.55, 8.41], [5.3, 2.91, 3.71], [4.32, 3.64, 5.81], [0.69, 3.32, 2.51], [4.19, 6.87, 8.02], [9.41, 9.36, 7.87], [2.41, 1.73, 8.52], [4.81, 7.99, 5.65], [7.21, 6.95, 0.6], [5.89, 1.93, 5.89], [7.11, 4.59, 4.6], [6.69, 5.46, 7.3], [7.89, 1.19, 4.43], [7.69, 0.18, 6.85], [7.73, 4.74, 9.37], [0.07, 8.07, 5.7], [1.96, 0.99, 3.05], [3.79, 1.45, 4.86], [5.6, 5.66, 9.47], [7.58, 7.05, 8.86], [6.78, 9.27, 10.07], [10.03, 8.2, 3.52], [0.27, 9.69, 0.76], [2.36, 4.28, 4.17], [10.59, 7.13, 1.27], [8.99, 3.6, 0.25], [4.86, 9.18, 1.01], [1.89, 5.8, 10.18], [10.01, 3.38, 8.64], [2.53, 8.52, 6.82], [0.5, 7.92, 9.72], [0.68, 6.41, 7.73], [8.89, 5.85, 2.92], [2.17, 5.26, 1.58], [7.12, 7.37, 4.39], [10.18, 5.61, 9.91], [4.06, 10.46, 2.86], [4.48, 10.15, 9.31], [9.06, 8.64, 10.55], [9.24, 9.64, 5.22], [8.12, 1.95, 2.03], [2.5, 3.61, 10.78], [7.21, 8.56, 6.45], [10.56, 1.82, 7.02], [10.29, 1.15, 3.35], [0.13, 0.24, 9.43], [4.7, 5.48, 4.04], [1.35, 10.42, 7.09], [0.51, 5.87, 3.51], [6.28, 5.0, 2.11], [8.46, 2.99, 6.86], [2.55, 10.09, 4.99], [9.35, 5.65, 5.51]], "Si": [[8.71, 4.86, 4.26], [1.47, 4.65, 2.89], [0.83, 0.15, 0.02], [9.25, 4.31, 9.69], [7.6, 7.87, 10.25], [8.09, 2.24, 0.46], [0.63, 6.3, 9.31], [6.14, 8.59, 4.89], [10.21, 6.79, 2.8], [10.56, 8.32, 0.19], [5.42, 9.96, 10.6], [5.83, 4.42, 3.51], [0.65, 1.7, 2.49], [6.86, 0.67, 5.53], [3.13, 0.32, 3.95], [8.42, 9.63, 6.64], [3.68, 7.39, 6.59], [3.59, 4.86, 5.04], [8.88, 1.92, 3.45]]}}, "density": {"method": "The volume that VASP's r²SCAN+rVV10 gave after the learned potential's quench.", "known_error": "It was 4% from the measured density (root mean square) in 45 oxide glasses and dense films.", "g_per_cm3": 2.43}, "thermal_conductivity": {"method": "Calculated by the harmonic theory of Allen and Feldman, in r²SCAN+rVV10 without spin, by our plane-wave PAW DFT code. That relaxed the cell's atoms again at its volume, to 0.003 eV/Å, and found its force constants by perturbation theory, at 500 eV and Γ. They were interpolated to 4×4×4 wavevectors, with the long-ranged forces of the Born charges. A mode's diffusivity sums its couplings to the others by the heat flux, and we gave that sum's delta function a Gaussian's standard deviation of 1.5 meV, which is four spacings of the lower half of the modes. The modes have Bose–Einstein statistics, and the structure is frozen at every temperature. Anharmonicity, the long free paths of sound waves, any electrons' heat and a film's interfaces are left out.", "known_error": "It usually reads low, and it failed its check on films. For about 55 bulk oxide glasses at room temperature, it gave a median 0.8 of the measured value, and 0.65 to 1.1 for eight in ten. About a quarter of those were measured as diffusivities, which we multiplied by our own heat capacities. For 19 oxide and nitride films the median was 0.8 too, but that range was 0.5 to 1.6, and it predicted the changes between one laboratory's films no better than assuming none. In–Zn and In–Ga–Zn oxides read 0.45 to 0.75, and no oxide of Hf or Zr could be checked. Other temperatures are nearly unchecked, and the cold values can be much lower still, as Si₃N₄'s was at 100 K.", "at_300_k_w_per_m_k": 0.909, "along_x_y_and_z_at_300_k_w_per_m_k": [0.899, 1.03, 0.795], "by_temperature_w_per_m_k": {"100 K": 0.438, "150 K": 0.621, "200 K": 0.749, "250 K": 0.841, "300 K": 0.909, "400 K": 1.0, "500 K": 1.06, "600 K": 1.1}}, "dielectric_response": {"method": "Perturbation theory in r²SCAN+rVV10 by our DFT code, on a shifted 2×2×2 mesh, with the ions' part from the harmonic modes at Γ. One soft mode can dominate that part in a cell.", "known_error": "These weren't themselves checked against measurements. In 356 oxide cells both constants were a median 2% above those of a method in VASP, whose static constant erred by about 25% against measured oxides. That one was 1.6 to 1.8 times too high for five of nine films with much La or Zr, and only 0.4 to 0.6 of the four highest measured constants, those of Nb₂O₅, SrTa₂O₆, LaLuO₃ and a bismuth borate.", "electronic_dielectric_constant": 2.35, "static_dielectric_constant": 5.15, "mean_born_charges_e": {"Al": 2.65, "B": 2.26, "Mg": 2.04, "O": -1.65, "Si": 3.22}}, "run_times": ["r²SCAN+rVV10 relaxation, perturbation theory with a field and Allen–Feldman sums in our DFT code (101 atoms): 400 s on 16 vCPUs (AMD EPYC)."]}